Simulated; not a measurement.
{"formula": "Na3Cr(PO4)2", "space_group": "C2/m", "property": "electric field gradients and quadrupole couplings", "method": {"name": "r²SCAN+U (U = 1 eV on Cr)", "program": "dft", "known_error": "In our tests on 74 crystals, none a known magnet or with a U, 83 quadrupole couplings lay typically 10% from the measured ones, but small ones can be far off, and in four salts with nearly degenerate d orbitals Fe's Mössbauer splittings were mostly 1.6 to 3 times too large."}, "notes": ["The gradients are for atoms at rest. Vzz is the tensor's principal value of largest size. A coupling is the size of eQVzz/h, for the isotope's tabulated quadrupole moment Q (Stone, IAEA, INDC(NDS)-0833, 2021). A site's number counts its element's sites in the structure's order.", "The gradients are those of the magnetic state, whose order, uneven filling of the orbitals or slight distortion can give a site a gradient or an asymmetry that the structure's symmetry forbids. Where it makes a site's atoms differ, the largest is given. An NQR line leaves out the hyperfine field of that order, which would split it.", "The remaining notes are on the crystal's structure and ground state.", "In our tests on oxides, the gap in r²SCAN with a U missed measured ones by 0.5 eV on average, and was about as often too wide as too narrow.", "r²SCAN+U can choose the wrong magnetic order, or give one to a crystal that really has none."], "values": {"sites": {"Na1": {"Vzz_1e21_V_per_m2": -1.76, "asymmetry": 0.51, "Vzz_axis": "at 13° to its shortest bond (to O)", "isotope": "23Na", "quadrupole_coupling_size_MHz": 4.42, "highest_NQR_line_MHz": 2.3}, "Na2": {"Vzz_1e21_V_per_m2": -1.57, "asymmetry": 0.39, "Vzz_axis": "towards a neighbouring O", "isotope": "23Na", "quadrupole_coupling_size_MHz": 3.95, "highest_NQR_line_MHz": 2.03}, "Cr": {"Vzz_1e21_V_per_m2": -1.76, "asymmetry": 0.33, "isotope": "53Cr", "quadrupole_coupling_size_MHz": 6.39, "highest_NQR_line_MHz": 3.25}, "P": {"Vzz_1e21_V_per_m2": -2.16, "asymmetry": 0.2}, "O1": {"Vzz_1e21_V_per_m2": 10.3, "asymmetry": 0.34, "isotope": "17O", "quadrupole_coupling_size_MHz": 6.38, "highest_NQR_line_MHz": 1.87}, "O2": {"Vzz_1e21_V_per_m2": 7.81, "asymmetry": 0.09, "isotope": "17O", "quadrupole_coupling_size_MHz": 4.83, "highest_NQR_line_MHz": 1.45}, "O3": {"Vzz_1e21_V_per_m2": 9.55, "asymmetry": 0.32, "isotope": "17O", "quadrupole_coupling_size_MHz": 5.91, "highest_NQR_line_MHz": 1.74}}}, "structure": {"cell": {"a": 8.423, "b": 5.304, "c": 6.969, "beta": 90.79}, "sites": [["Na", "2a", 0, 0, 0], ["Na", "4i", 0.3064, 0, 0.7751], ["Cr", "2c", 0, 0, 0.5], ["P", "4i", 0.3467, 0, 0.2841], ["O", "4i", 0.2301, 0, 0.451], ["O", "4i", 0.2607, 0, 0.093], ["O", "8j", 0.0436, 0.2624, 0.7032]], "relaxed_in": "r²SCAN+U (U = 1 eV on Cr)", "starting_structure": "a calculated one, made by putting other elements into a structure from the Materials Project or the Crystallography Open Database and relaxing it with the learned potential PET-OMat"}, "ground_state": {"method": "r²SCAN+U", "program": "dft", "energy_above_hull_meV_per_atom": 0, "magnetic_order": "antiferromagnetic"}, "run_times": {"this_property": ["r²SCAN+U single point with electric field gradients (28 atoms, 144 k-points, spin-polarised): 48 s on 16 vCPUs (Intel Xeon)."]}}